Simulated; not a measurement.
{"formula": "CaRhSbO6", "space_group": "P-31c", "property": "magnetic ground state among collinear orders", "method": {"name": "r²SCAN", "program": "dft", "known_error": "On oxides and halides that come out as metals without a U in our tests, it told rightly whether a magnet has a net moment or is an antiferromagnet in 25 of 44, and gave moments to 32 of 38 that have no magnetic order. Its competing phases and elements may have used any of our builds. Put on one zero, their energies agreed within 0.13 meV per atom in nine of ten, but about one magnetic run in fifty ended in another state."}, "notes": ["The moments are spins alone, and a site's is that within a sphere whose radius is about 0.4 of its atom's shortest bond. That holds only a third to three quarters of a 4d or 5d ion's spin.", "The values with spin–orbit coupling rest on a further run, with no atom moved and the spins started along c. All the others leave it out.", "Without a U, r²SCAN can turn an insulating oxide or halide with moments into a metal.", "The magnetic orders were compared without spin–orbit coupling, which is strong on Rh, and can change which is lowest.", "r²SCAN can give a metal moments that are too large, or that the real one lacks, and can choose the wrong order."], "caution": "Some of these results are doubtful; see the notes after them.", "structure": {"cell": {"a": 5.205, "c": 10.005}, "sites": [["Ca", "2b", 0, 0, 0], ["Rh", "2c", "1/3", "2/3", 0.25], ["Sb", "2d", "2/3", "1/3", 0.25], ["O", "12i", 0.0052, 0.3676, 0.1429]], "relaxed_in": "r²SCAN", "starting_structure": "a calculated one from the Alexandria database"}, "values": {"magnetic_order": "ferromagnetic", "kind_of_order_is_decided_in_this_method": false, "net_moment_μB_per_formula_unit": 2.0, "magnetisation_T": 0.2, "site_moments_μB": {"Rh": 0.85, "O": [0.16, 0.11]}, "spin_polarisation_at_fermi_level_percent": -100, "whole_band_gap_of_the_insulating_spin_eV": 3.1, "with_spin_orbit": {"sizes_of_spin_moments_μB": {"Rh": 0.85, "O": 0.14}, "net_spin_moment_μB_per_formula_unit": 1.99}, "without_it_on_the_same_k_points": {"sizes_of_spin_moments_μB": {"Rh": 0.85, "O": 0.14}, "net_spin_moment_μB_per_formula_unit": 2.0}, "list_of_orders": [{"order": "parallel spins", "energy_meV_per_magnetic_atom": 0}, {"order": "spins opposed in none of the Rh–Rh pairs at 5.19 Å, none at 5.21 Å, all at 5.83 Å and all at 5.85 Å", "energy_meV_per_magnetic_atom": 0.0}, {"order": "spins opposed in all of the Rh–Rh pairs at 5.19 Å, half at 5.21 Å, 3/4 at 5.83 Å and none at 5.85 Å", "energy_meV_per_magnetic_atom": 48}, {"order": "spins opposed in all of the Rh–Rh pairs at 5.19 Å, half at 5.21 Å, 1/4 at 5.83 Å and half at 5.85 Å", "energy_meV_per_magnetic_atom": 50}]}, "ground_state": {"method": "r²SCAN", "program": "dft", "energy_above_hull_meV_per_atom": 102}, "notes_on_the_results": {"notes": ["By their coarse meshes of k-points, the list's energies can be several meV off.", "The polarisation is averaged over about 0.1 eV, and is negative since it favours the minority spin.", "The magnetic order is undecided, since the lowest states are too close to rank with confidence. One of them has opposed spins and no net moment, and the values are for another.", "This is the lowest state found from 15 collinear starts. The list's distances and energies, per Rh, are from rougher runs with fewer k-points, on one structure close to the final one. With the full k-points, and relaxed only where that promised a gain, the best other state lies 0.7 meV per Rh higher. The list leaves out further states, from +63 up.", "A distortion to a lower symmetry strains the crystal by up to 0.5% and shifts atoms by up to 0.02 Å, which is averaged out in the structure that is given. Before that averaging, Rh has 6 O (4 at 1.95 and 2 at 1.98 Å).", "It is a half-metal, with its gap in the majority spin."]}}